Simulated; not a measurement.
{"formula": "K3CdNp2O9", "space_group": "P-3m1", "property": "magnetic ground state among collinear orders", "method": {"name": "r²SCAN", "program": "dft", "known_error": "On compounds of Ce, Yb and the actinides in our tests, it told rightly whether a magnet has a net moment or is an antiferromagnet in 29 of 41, and gave moments to 30 of 43 that have no magnetic order."}, "notes": ["The moments are spins alone, and a site's is that within a sphere whose radius is about 0.4 of its atom's shortest bond.", "The values with spin–orbit coupling rest on a further run, with no atom moved and the spins started along c. All the others leave it out.", "A partly filled 5f shell has several states in r²SCAN, and a calculation can end in one that is up to 0.1 eV per atom above the lowest, with another gap and another ranking of the magnetic orders.", "The moments on neptunium are the spins alone, without the orbital moment, which opposes the spin and is usually as large or larger. The real moments on neptunium, and their order, may be quite different, or they may vanish.", "r²SCAN can give a metal moments that are too large, or that the real one lacks, and can choose the wrong order."], "caution": "Some of these results are doubtful; see the notes after them.", "values": {"magnetic_order": "antiferromagnetic", "kind_of_order_is_decided_in_this_method": true, "net_moment_μB_per_formula_unit": 0.0, "site_moments_μB": {"Np": [0.53, -0.53]}, "with_spin_orbit": {"sizes_of_spin_moments_μB": {"Np": 0.47}}, "without_it_on_the_same_k_points": {"sizes_of_spin_moments_μB": {"Np": 0.53}}, "list_of_orders": [{"order": "the ground state's order (spins opposed in all of the Np–Np pairs at 4.24 Å and 1/3 at 5.99 Å)", "energy_meV_per_magnetic_atom": -5.0}, {"order": "spins opposed in all of the Np–Np pairs at 4.24 Å and none at 5.99 Å", "energy_meV_per_magnetic_atom": -4.6}, {"order": "spins opposed in 2/3 of the Np–Np pairs at 4.24 Å and 2/3 at 5.99 Å", "energy_meV_per_magnetic_atom": -3.7}, {"order": "spins opposed in 2/3 of the Np–Np pairs at 4.24 Å and 5/9 at 5.99 Å", "energy_meV_per_magnetic_atom": -3.6}, {"order": "parallel spins", "energy_meV_per_magnetic_atom": 0}]}, "structure": {"cell": {"a": 5.989, "c": 7.369}, "sites": [["K", "1a", 0, 0, 0], ["K", "2d", "1/3", "2/3", 0.346], ["Cd", "1b", 0, 0, 0.5], ["Np", "2d", "1/3", "2/3", 0.8329], ["O", "3e", 0.5, 0, 0], ["O", "6i", 0.1774, 0.8226, 0.6822]], "relaxed_in": "r²SCAN", "starting_structure": "a calculated one from the Alexandria database"}, "ground_state": {"method": "r²SCAN", "program": "dft", "energy_above_hull_meV_per_atom": 55}, "notes_on_the_results": {"notes": ["By their coarse meshes of k-points, the list's energies can be several meV off.", "Spins are opposed in all of the Np–Np pairs at 4.24 Å and in 1/3 at 5.99 Å. The spins form alternating (001) layers, 2.5 to 4.9 Å apart. The pairs that O bridges at over 140° are Np–O–Np at 4.24 Å (180°), all opposed.", "This is the lowest state found from 13 collinear starts. The list's distances and energies, per Np, are from rougher runs with fewer k-points, on the structure relaxed from parallel spins. With the full k-points, and relaxed only where that promised a gain, this state lies 5.1 meV per Np below parallel spins. Relaxing this order promised next to no gain, so its structure is the one to which the parallel start relaxed. The list leaves out further states, from −2.1 up.", "The ground state's Fermi level lies less than 0.1 eV above a gap of about 0.5 eV, with 1 electron between them for every 15 atoms, and less than 0.1 eV below a gap of about 1.4 eV, with 1 hole between them for every 15 atoms. r²SCAN puts the filled 5f levels of neptunium too high and the empty ones too low, which can close a gap. Such salts are usually insulators, so the real crystal may well have a gap."]}}